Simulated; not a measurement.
{"formula": "La2AgSi3", "space_group": "Fmmm", "property": "plasma frequency and Fermi velocity", "method": {"name": "r²SCAN", "program": "The DFT code and BoltzTraP2 26.3.1", "known_error": "In our tests on 28 metals, its plasma frequencies missed the measured ones by 13% in the median and were mostly too high, most of all in the magnets Fe and FeSn, at 1.7 and 2.6 times the measured."}, "notes": ["BoltzTraP2 interpolated the bands from 942 irreducible k-points. The sums over the Fermi surface are at 300 K, without spin–orbit coupling. The plasma frequency is Drude's, unscreened. All electrons are taken to have one mean free path λ, which isn't calculated. Correlations that make electrons heavier are left out."], "caution": "The crystal's structure or ground state is in some doubt; see the notes after the results.", "structure": {"cell": {"a": 8.413, "b": 8.891, "c": 14.522}, "sites": [["La", "8f", 0.25, 0.25, 0.25], ["La", "8h", 0, 0.2428, 0], ["Ag", "8i", 0, 0, 0.3346], ["Si", "8i", 0, 0, 0.1637], ["Si", "16n", 0.2448, 0, 0.0816]], "relaxed_in": "r²SCAN", "starting_structure": "a calculated one from the Open Quantum Materials Database"}, "values": {"plasma_frequency_eV": 2.32, "rms_fermi_velocity_1e5_m_per_s": 4.29, "resistivity_times_mean_free_path_1e-16_ohm_m2": 41.5, "lowest_plasma_frequency_eV": 2.19, "highest_plasma_frequency_eV": 2.49, "resistivity_times_mean_free_path_along_best_axis_1e-16_ohm_m2": 37.2, "resistivity_times_mean_free_path_along_worst_axis_1e-16_ohm_m2": 44.7}, "ground_state": {"method": "r²SCAN", "program": "dft", "energy_above_hull_meV_per_atom": 0, "magnetic_order": "none"}, "notes_on_the_results": {"notes": ["The plasma frequency is 2.49 eV along a, 2.25 along c and 2.19 along b, with a root mean square of 2.32. On their own k-mesh, these sums have 0.25 states per eV and atom at the Fermi level.", "The resistivity times λ is 37.2 × 10⁻¹⁶ Ω m² along a, 43.4 along b and 44.7 along c, with a harmonic mean of 41.5.", "The remaining notes are on the crystal's structure and ground state.", "Only estimates put some other structures of this formula higher, so one may still be lower. They rest partly on a stored DFT result in the DFT code's r²SCAN+rVV10, shifted by a fit to the scale of the DFT code's r²SCAN, and partly on a structure that a learned potential relaxed, and DFT didn't."]}, "run_times": {"this_property": ["r²SCAN single point with band energies, 7 runs (12 atoms, 192 k-points): from 11 s (bands at 62 k-points) to 48 s (bands at 942 k-points) on 16 vCPUs (AMD EPYC), summing to 3.1 min.", "BoltzTraP2, band interpolation and Boltzmann transport, 4 runs (12 atoms, 5 bands): from 3 s (152 irreducible k-points) to 6 s (942 irreducible k-points) on 4 vCPUs (Intel Xeon), summing to 19 s.", "Together these used 51 vCPU-minutes."]}}